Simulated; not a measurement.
{"subject": "A step of wet etching: the Si–O bond of Si(OH)₃–OSi(OH)₃, attacked in water by HF with acetic acid, with 3 further water molecules", "context": "The cluster is a free molecule that stands for one site of SiO₂, with no lattice to hold it. The etchant is met in HF diluted with acetic acid. Clusters and etchants are crossed systematically, so this needn't be a workable etch, and one step's rate isn't a film's etch rate.", "cluster_smiles": "O[Si](O)(O)[O:2][Si:1](O)(O)O", "etchant_smiles": "[FH:3].CC(O)=O", "numbered_atoms": "1 is the centre, 2 leaves it, and 3 or an atom like it attacks. Protons on N, O, S and halogens are free to move, so the names are of the starting forms.", "total_charge": 0, "method": {"search": "A learned potential (OrbMol-v2), with a correction for the solvent that we fitted to DFT, searched at random for the complexes, intermediates and saddles, with protons passing directly or by way of the other molecules. It kept only paths on which the named etchant breaks the named bond, though a water may bind the centre too, and which leave the cluster's other bonds whole. So an attack by another of the molecules, on another bond or on a capping group may be faster. Most of that search ran on a quicker network that we taught to copy the potential, which then refined the lowest. All structures are closed shells, so no path by way of radicals, or of the solid's own electrons and holes, was searched.", "structures_and_vibrations": "B3LYP-D4 in PySCF, in a C-PCM continuum of water with SMD's radii (but at least 2 Å for metals), then converged the lowest candidates, followed each saddle downhill to both its ends by relaxations in short steps, and gave the vibrations, by differences of its forces. Its basis is def2-SVP on H to F, and def2-TZVP on heavier atoms without the main groups' f functions, with diffuse functions on N, chalcogens and halogens. Every structure, vibration and energy here is from DFT or beyond. ", "energies": "Final energies are single points by PySCF, in the def2-TZVPD basis with density fitting, in SMD's continuum of water at 25 °C, with SMD18's radii for Br and I and at least 2 Å for each metal. Elements past Kr have def2's scalar-relativistic core potentials, and there is no other relativity, no spin–orbit coupling and no counterpoise correction. The second continuum is C-PCM, with 1.2 times the van der Waals radii (1.32 Å for H, and at least 2.4 Å for metals) and no surface tensions. The values in a vacuum are on the same structures. There most ions with two or more negative charges don't bind their last electrons, which only the basis holds in. CCSD(T) is a composite estimate of its basis limit in a vacuum, with ωB97M-V's solvation energy added: Hartree–Fock in quadruple zeta, MP2's correlation extrapolated from triple and quadruple zeta (both by PySCF), and Psi4's DLPNO-CCSD(T) less its local MP2 in triple zeta, with its normal cut-offs, but for a tight one on pairs and looser ones on triples. The bases are jun-cc-pV(n+d)Z for H, B to F and Al to Cl, cc-pwCVnZ for the d block, and aug-cc-pwCVnZ less its highest diffuse shell for the heavier p block, with core potentials from Cu on. The d block's outer cores and the heavier p block's d shells are correlated, and other cores are frozen. On 14 small reactions of ours, the local approximation was 0.014 eV (0.6% of their mean size) from canonical CCSD(T) on average, and at most 0.04 eV (3%), and bound every complex a little too weakly.", "charges_and_bond_orders": "Charges, Wiberg's bond orders (both in intrinsic atomic orbitals) and frontier levels are ωB97M-V's in SMD. Atoms are numbered by their lines in that point's own structure, and angles are in degrees.", "free_energies": "A free energy adds to each method's energy the zero-point and thermal terms of a rigid rotor and harmonic oscillator, with Grimme's free-rotor entropy for soft modes, at 1 mol/L. Each state is the lowest arrangement that was found for it, with no symmetry number or entropy of conformers, so values are for one bond. Changes of conformer and of hydrogen bonds, the moves of protons away from an intermediate's centre or within the reactants' and products' complexes, and a metal's uptake of water are all taken to be fast.", "barriers_and_rates": "The barrier is the largest rise in free energy along the path, from the separate reactants, their complex, or any intermediate that is reached before that rise's top. B3LYP-D4, with estimated thermal terms, judges which minima off the path are so reached. But where such a minimum seemed deep enough to raise the barrier, and its way in lay within about 30 kJ/mol of that top, ωB97M-V at 25 °C settles it for all methods. Every method's barrier is along the path that is lowest by ωB97M-V, which needn't be its own lowest. Rates are Eyring's, with no tunnelling or recrossing. The continuum is that of pure water at 25 °C at every temperature, which is a rough stand-in for a hot or concentrated bath, and its own entropy is counted in the energy. Bringing molecules together costs a gas's entropy here, so a barrier from the separate reactants probably grows too fast with temperature, by roughly 15 kJ/mol in 100 K, and these rates give no reliable activation energy."}, "known_errors": "These calculations missed their check against measurements, in every method. On 31 measured rates of molecules in water, ωB97M-V's barriers are 13 kJ/mol (17%) off on average, which is over a hundredfold in rate. It orders 49 of 53 clearly different pairs of molecules' rates rightly, but its differences are about as far off as the measured ones are large. Against 19 etch rates of Si, Ge and their compounds, each taken as one site's barrier, it's 27 kJ/mol (30%) off, and orders only 16 of 21 clear pairs rightly, so it doesn't predict selectivities. Its 22 activation energies are 30 kJ/mol (51%) too low on average. No molecule tested an oxidation, fluoride's attack on Si, or any bond of Si or Ge but Si–O, and nothing tested HfO₂, ZrO₂, a low-k film or any III–V compound but AlN. For Si–O bonds, ωB97M-V's barriers are 13 kJ/mol (19%) too high on average for four methylsiloxanes with H₃O⁺ and OH⁻, but 30 (30%) too low against six etch rates of silica. In our own tests, three new searches in place of the one, with an earlier and less thorough way of following them up, moved 102 barriers by 4 kJ/mol (6%) on average, 13 of them by over 10, and by at most 26. Converging and vibrating the structures again in a triple-zeta basis on every atom moved 21 smaller cases' barriers by 1.2 kJ/mol (1.4%) on average, and by at most 4. The forces leave out the grid's response. Adding it, on a finer grid, moved 34 structures' free energies by 0.3 kJ/mol on average (0.4% of a typical barrier), and by at most 3.", "separate_reactants": {"about": "The zero of every level is the cluster alone at 1 mol/L, and the etchant together with its waters at 1 mol/L, each in the continuum. That leaves out the coming together of C₂H₄O₂ and HF from a dilute bath, whose free energy is +5 kJ/mol by ωB97M-V at 1 mol/L, from three waters round each.", "cluster": {"centre": "Si6", "centre's_charge": 1.98, "centre's_neighbours": [{"atoms": "Si6–O5", "group": "O(Si), which leaves", "length_ang": 1.624, "bond_order": 0.7, "charge": -1.03, "hydrogen_bonds_accepted": 0}, {"atoms": "Si6–O7", "group": "OH", "length_ang": 1.631, "bond_order": 0.75, "charge": -0.92, "hydrogen_bonds_accepted": 0, "angle_from_the_leaving_atom": 113}, {"atoms": "Si6–O8", "group": "OH", "length_ang": 1.633, "bond_order": 0.75, "charge": -0.92, "hydrogen_bonds_accepted": 0, "angle_from_the_leaving_atom": 106}, {"atoms": "Si6–O9", "group": "OH", "length_ang": 1.634, "bond_order": 0.76, "charge": -0.92, "hydrogen_bonds_accepted": 0, "angle_from_the_leaving_atom": 110}], "highest_filled_eV": -11.518, "lowest_empty_eV": 0.468}, "etchant_with_its_waters": {"molecules": "C₂H₄O₂ + HF + 3 H₂O", "highest_filled_eV": -10.749}}, "mechanism": "associative: the centre takes a new group, and the bond breaks afterwards", "lowest_path_found": [{"point": "the reactants' complex", "molecules": "Si₂H₆O₇ + C₂H₄O₂ + HF + 3 H₂O", "free_energy_at_25_C_kJ_per_mol": {"ωB97M-V": 8.4, "PBE0-D3(BJ)": 0.3, "r²SCAN-D4": -0.7, "LC-ωPBE-D3(BJ)": 7.1, "ωB97M-V in C-PCM": 13.8}, "energy_without_thermal_terms_by_ωB97M-V_kJ_per_mol": -61.5, "centre": "Si6", "centre's_charge": 1.96, "centre's_neighbours": [{"atoms": "Si6–O5", "group": "O(Si), which leaves", "length_ang": 1.628, "bond_order": 0.71, "charge": -1.02, "hydrogen_bonds_accepted": 0}, {"atoms": "Si6–O7", "group": "OH", "length_ang": 1.628, "bond_order": 0.77, "charge": -0.91, "hydrogen_bonds_accepted": 0, "angle_from_the_leaving_atom": 112}, {"atoms": "Si6–O8", "group": "OH", "length_ang": 1.631, "bond_order": 0.74, "charge": -0.9, "hydrogen_bonds_accepted": 1, "angle_from_the_leaving_atom": 109}, {"atoms": "Si6–O9", "group": "OH", "length_ang": 1.637, "bond_order": 0.74, "charge": -0.91, "hydrogen_bonds_accepted": 1, "angle_from_the_leaving_atom": 109}], "imaginary_modes_counted_as_real_per_cm": ["19i"]}, {"point": "saddle 1", "what": "Between the two ends of its descents, Si6–F10 forms.", "unstable_mode_per_cm": "195i", "that_mode_mostly_changes": ["Si6–F10"], "free_energy_at_25_C_kJ_per_mol": {"ωB97M-V": 48.8, "PBE0-D3(BJ)": 48.6, "r²SCAN-D4": 38.4, "LC-ωPBE-D3(BJ)": 52.5, "ωB97M-V in C-PCM": 58.4}, "energy_without_thermal_terms_by_ωB97M-V_kJ_per_mol": -33.3, "centre": "Si6", "centre's_charge": 1.92, "centre's_neighbours": [{"atoms": "Si6–O5", "group": "O(Si), which leaves", "length_ang": 1.634, "bond_order": 0.69, "charge": -1.01, "hydrogen_bonds_accepted": 0}, {"atoms": "Si6–O7", "group": "OH", "length_ang": 1.641, "bond_order": 0.77, "charge": -0.91, "hydrogen_bonds_accepted": 0, "angle_from_the_leaving_atom": 119}, {"atoms": "Si6–O8", "group": "OH", "length_ang": 1.647, "bond_order": 0.73, "charge": -0.9, "hydrogen_bonds_accepted": 1, "angle_from_the_leaving_atom": 113}, {"atoms": "Si6–O9", "group": "OH", "length_ang": 1.696, "bond_order": 0.62, "charge": -0.86, "hydrogen_bonds_accepted": 1, "angle_from_the_leaving_atom": 98}, {"atoms": "Si6–F10", "group": "F", "length_ang": 2.269, "bond_order": 0.19, "charge": -0.66, "hydrogen_bonds_accepted": 1, "angle_from_the_leaving_atom": 85}]}, {"point": "intermediate 1", "what": "an adduct", "molecules": "Si₂H₆O₇F⁻ + C₂H₄O₂ + H₃O⁺ + 2 H₂O", "free_energy_at_25_C_kJ_per_mol": {"ωB97M-V": 26.6, "PBE0-D3(BJ)": 25.4, "r²SCAN-D4": 17.2, "LC-ωPBE-D3(BJ)": 27.7, "ωB97M-V in C-PCM": 34.2}, "energy_without_thermal_terms_by_ωB97M-V_kJ_per_mol": -58.7, "centre": "Si6", "centre's_charge": 1.92, "centre's_neighbours": [{"atoms": "Si6–O5", "group": "O(Si), which leaves", "length_ang": 1.721, "bond_order": 0.56, "charge": -1.05, "hydrogen_bonds_accepted": 0}, {"atoms": "Si6–O7", "group": "OH", "length_ang": 1.701, "bond_order": 0.63, "charge": -0.84, "hydrogen_bonds_accepted": 1, "angle_from_the_leaving_atom": 89}, {"atoms": "Si6–O8", "group": "OH", "length_ang": 1.688, "bond_order": 0.66, "charge": -0.88, "hydrogen_bonds_accepted": 1, "angle_from_the_leaving_atom": 91}, {"atoms": "Si6–O9", "group": "OH", "length_ang": 1.686, "bond_order": 0.68, "charge": -0.9, "hydrogen_bonds_accepted": 1, "angle_from_the_leaving_atom": 92}, {"atoms": "Si6–F10", "group": "F", "length_ang": 1.742, "bond_order": 0.48, "charge": -0.66, "hydrogen_bonds_accepted": 0, "angle_from_the_leaving_atom": 177}], "imaginary_modes_counted_as_real_per_cm": ["57i"]}, {"point": "saddle 2", "what": "Between the two ends of its descents, H32 moves from O16 to O5.", "unstable_mode_per_cm": "537i", "that_mode_mostly_changes": ["O16–H32", "O5–H32"], "free_energy_at_25_C_kJ_per_mol": {"ωB97M-V": 31.2, "PBE0-D3(BJ)": 34.6, "r²SCAN-D4": 23.9, "LC-ωPBE-D3(BJ)": 36.6, "ωB97M-V in C-PCM": 37.6}, "energy_without_thermal_terms_by_ωB97M-V_kJ_per_mol": -47.1, "centre": "Si6", "centre's_charge": 1.92, "centre's_neighbours": [{"atoms": "Si6–O5", "group": "OH(Si), which leaves", "length_ang": 1.899, "bond_order": 0.39, "charge": -0.92, "hydrogen_bonds_accepted": 0}, {"atoms": "Si6–O7", "group": "OH", "length_ang": 1.666, "bond_order": 0.71, "charge": -0.92, "hydrogen_bonds_accepted": 0, "angle_from_the_leaving_atom": 86}, {"atoms": "Si6–O8", "group": "OH", "length_ang": 1.664, "bond_order": 0.7, "charge": -0.91, "hydrogen_bonds_accepted": 1, "angle_from_the_leaving_atom": 90}, {"atoms": "Si6–O9", "group": "OH", "length_ang": 1.671, "bond_order": 0.69, "charge": -0.9, "hydrogen_bonds_accepted": 1, "angle_from_the_leaving_atom": 86}, {"atoms": "Si6–F10", "group": "F", "length_ang": 1.702, "bond_order": 0.51, "charge": -0.65, "hydrogen_bonds_accepted": 0, "angle_from_the_leaving_atom": 178}], "other_changing_bonds": [{"atoms": "O5–H32", "length_ang": 1.173, "bond_order": 0.45}, {"atoms": "O16–H32", "length_ang": 1.255, "bond_order": 0.38}]}, {"point": "intermediate 2", "what": "an adduct", "molecules": "Si₂H₇O₇F + C₂H₄O₂ + 3 H₂O", "free_energy_at_25_C_kJ_per_mol": {"ωB97M-V": 27.4, "PBE0-D3(BJ)": 31.0, "r²SCAN-D4": 24.5, "LC-ωPBE-D3(BJ)": 30.9, "ωB97M-V in C-PCM": 30.7}, "energy_without_thermal_terms_by_ωB97M-V_kJ_per_mol": -53.0, "centre": "Si6", "centre's_charge": 1.94, "centre's_neighbours": [{"atoms": "Si6–O5", "group": "OH(Si), which leaves", "length_ang": 1.889, "bond_order": 0.38, "charge": -0.85, "hydrogen_bonds_accepted": 0}, {"atoms": "Si6–O7", "group": "OH", "length_ang": 1.665, "bond_order": 0.7, "charge": -0.88, "hydrogen_bonds_accepted": 1, "angle_from_the_leaving_atom": 87}, {"atoms": "Si6–O8", "group": "OH", "length_ang": 1.657, "bond_order": 0.72, "charge": -0.89, "hydrogen_bonds_accepted": 1, "angle_from_the_leaving_atom": 86}, {"atoms": "Si6–O9", "group": "OH", "length_ang": 1.685, "bond_order": 0.66, "charge": -0.85, "hydrogen_bonds_accepted": 2, "angle_from_the_leaving_atom": 85}, {"atoms": "Si6–F10", "group": "F", "length_ang": 1.688, "bond_order": 0.54, "charge": -0.63, "hydrogen_bonds_accepted": 0, "angle_from_the_leaving_atom": 178}]}, {"point": "saddle 3", "what": "Between the two ends of its descents, Si6–O5 breaks.", "unstable_mode_per_cm": "127i", "that_mode_mostly_changes": ["O5–Si6"], "free_energy_at_25_C_kJ_per_mol": {"ωB97M-V": 37.0, "PBE0-D3(BJ)": 40.6, "r²SCAN-D4": 35.2, "LC-ωPBE-D3(BJ)": 45.1, "ωB97M-V in C-PCM": 42.9}, "energy_without_thermal_terms_by_ωB97M-V_kJ_per_mol": -47.8, "centre": "Si6", "centre's_charge": 1.97, "centre's_neighbours": [{"atoms": "Si6–O5", "group": "OH(Si), which leaves", "length_ang": 2.253, "bond_order": 0.21, "charge": -0.87, "hydrogen_bonds_accepted": 0}, {"atoms": "Si6–O7", "group": "OH", "length_ang": 1.632, "bond_order": 0.78, "charge": -0.9, "hydrogen_bonds_accepted": 0, "angle_from_the_leaving_atom": 83}, {"atoms": "Si6–O8", "group": "OH", "length_ang": 1.645, "bond_order": 0.72, "charge": -0.88, "hydrogen_bonds_accepted": 1, "angle_from_the_leaving_atom": 82}, {"atoms": "Si6–O9", "group": "OH", "length_ang": 1.666, "bond_order": 0.68, "charge": -0.85, "hydrogen_bonds_accepted": 2, "angle_from_the_leaving_atom": 81}, {"atoms": "Si6–F10", "group": "F", "length_ang": 1.641, "bond_order": 0.58, "charge": -0.61, "hydrogen_bonds_accepted": 0, "angle_from_the_leaving_atom": 178}]}, {"point": "the products' complex", "molecules": "SiH₄O₄ + SiH₃O₃F + C₂H₄O₂ + 3 H₂O", "free_energy_at_25_C_kJ_per_mol": {"ωB97M-V": 4.0, "PBE0-D3(BJ)": -1.1, "r²SCAN-D4": -5.2, "LC-ωPBE-D3(BJ)": 9.9, "ωB97M-V in C-PCM": 6.6}, "energy_without_thermal_terms_by_ωB97M-V_kJ_per_mol": -74.4, "centre": "Si6", "centre's_charge": 2.01, "centre's_neighbours": [{"atoms": "Si6–O5", "group": "OH(Si), which leaves", "length_ang": 3.589, "bond_order": 0, "charge": -0.9, "hydrogen_bonds_accepted": 1}, {"atoms": "Si6–O7", "group": "OH", "length_ang": 1.62, "bond_order": 0.77, "charge": -0.91, "hydrogen_bonds_accepted": 1}, {"atoms": "Si6–O8", "group": "OH", "length_ang": 1.618, "bond_order": 0.78, "charge": -0.92, "hydrogen_bonds_accepted": 1}, {"atoms": "Si6–O9", "group": "OH", "length_ang": 1.636, "bond_order": 0.74, "charge": -0.89, "hydrogen_bonds_accepted": 1}, {"atoms": "Si6–F10", "group": "F", "length_ang": 1.602, "bond_order": 0.63, "charge": -0.58, "hydrogen_bonds_accepted": 0}]}], "barrier": {"at_25_C_kJ_per_mol": {"ωB97M-V": 48.8, "PBE0-D3(BJ)": 48.6, "r²SCAN-D4": 39.0, "LC-ωPBE-D3(BJ)": 52.5, "ωB97M-V in C-PCM": 58.4}, "range_over_the_methods_kJ_per_mol": 19.4, "that_range_as_percent_of_ωB97M-V's_barrier": 40, "by_ωB97M-V_it_runs": "from the separate reactants to saddle 1", "its_parts_by_ωB97M-V_kJ_per_mol": {"energy_in_a_vacuum": -35.6, "the_continuum": 2.3, "zero_point_energy": 15.8, "thermal_enthalpy": -6.5, "minus_T_times_entropy": 72.8}, "the_same_rise_by_the_structures'_B3LYP-D4_kJ_per_mol": 37.8}, "rates": [{"celsius": 25, "barrier_by_ωB97M-V_kJ_per_mol": 48.8, "log10_of_the_rate_per_second_with_1_mol_per_L_of_etchant_with_its_parts_together": {"ωB97M-V": 4.2, "PBE0-D3(BJ)": 4.3, "r²SCAN-D4": 6.0, "LC-ωPBE-D3(BJ)": 3.6, "ωB97M-V in C-PCM": 2.6}}, {"celsius": 80, "barrier_by_ωB97M-V_kJ_per_mol": 62.2, "log10_of_the_rate_per_second_with_1_mol_per_L_of_etchant_with_its_parts_together": {"ωB97M-V": 3.7, "PBE0-D3(BJ)": 3.7, "r²SCAN-D4": 5.2, "LC-ωPBE-D3(BJ)": 3.1, "ωB97M-V in C-PCM": 2.3}}], "another_path": {"mechanism": "associative: the centre takes a new group, and the bond breaks afterwards", "points": ["the reactants' complex", "saddle 1", "intermediate 1", {"point": "saddle 4", "what": "Between the two ends of its descents, H29 moves from O15 to O9.", "unstable_mode_per_cm": "321i", "that_mode_mostly_changes": ["O9–H29", "O15–H29"], "free_energy_at_25_C_kJ_per_mol": {"ωB97M-V": 23.5, "PBE0-D3(BJ)": 22.2, "r²SCAN-D4": 13.4, "LC-ωPBE-D3(BJ)": 24.5, "ωB97M-V in C-PCM": 26.4}, "energy_without_thermal_terms_by_ωB97M-V_kJ_per_mol": -50.0, "note": "By ωB97M-V, with the thermal terms, it lies under a neighbouring minimum, and so is no barrier from that side.", "centre": "Si6", "centre's_charge": 1.92, "centre's_neighbours": [{"atoms": "Si6–O5", "group": "O(Si), which leaves", "length_ang": 1.657, "bond_order": 0.65, "charge": -1.02, "hydrogen_bonds_accepted": 0}, {"atoms": "Si6–O7", "group": "OH", "length_ang": 1.665, "bond_order": 0.73, "charge": -0.91, "hydrogen_bonds_accepted": 0, "angle_from_the_leaving_atom": 121}, {"atoms": "Si6–O8", "group": "OH", "length_ang": 1.672, "bond_order": 0.69, "charge": -0.89, "hydrogen_bonds_accepted": 1, "angle_from_the_leaving_atom": 116}, {"atoms": "Si6–O9", "group": "OH", "length_ang": 1.781, "bond_order": 0.5, "charge": -0.81, "hydrogen_bonds_accepted": 1, "angle_from_the_leaving_atom": 90}, {"atoms": "Si6–F10", "group": "F", "length_ang": 1.782, "bond_order": 0.44, "charge": -0.61, "hydrogen_bonds_accepted": 1, "angle_from_the_leaving_atom": 90}], "other_changing_bonds": [{"atoms": "O9–H29", "length_ang": 1.266, "bond_order": 0.36}, {"atoms": "O15–H29", "length_ang": 1.153, "bond_order": 0.47}], "other_imaginary_modes_counted_as_real_per_cm": ["2i"]}, {"point": "intermediate 3", "what": "an adduct", "molecules": "Si₂H₇O₇F + C₂H₄O₂ + 3 H₂O", "free_energy_at_25_C_kJ_per_mol": {"ωB97M-V": 10.2, "PBE0-D3(BJ)": 12.9, "r²SCAN-D4": 6.4, "LC-ωPBE-D3(BJ)": 14.5, "ωB97M-V in C-PCM": 12.1}, "energy_without_thermal_terms_by_ωB97M-V_kJ_per_mol": -67.7, "centre": "Si6", "centre's_charge": 1.93, "centre's_neighbours": [{"atoms": "Si6–O5", "group": "O(Si), which leaves", "length_ang": 1.653, "bond_order": 0.66, "charge": -1.02, "hydrogen_bonds_accepted": 0}, {"atoms": "Si6–O7", "group": "OH", "length_ang": 1.66, "bond_order": 0.72, "charge": -0.92, "hydrogen_bonds_accepted": 0, "angle_from_the_leaving_atom": 120}, {"atoms": "Si6–O8", "group": "OH", "length_ang": 1.656, "bond_order": 0.74, "charge": -0.91, "hydrogen_bonds_accepted": 0, "angle_from_the_leaving_atom": 116}, {"atoms": "Si6–O9", "group": "OH₂", "length_ang": 1.913, "bond_order": 0.39, "charge": -0.72, "hydrogen_bonds_accepted": 0, "angle_from_the_leaving_atom": 90}, {"atoms": "Si6–F10", "group": "F", "length_ang": 1.715, "bond_order": 0.49, "charge": -0.61, "hydrogen_bonds_accepted": 1, "angle_from_the_leaving_atom": 93}]}, {"point": "saddle 5", "what": "Between the two ends of its descents, H23 moves from O9 to O14 and H28 moves from O13 to O5.", "unstable_mode_per_cm": "463i", "that_mode_mostly_changes": ["O5–H28", "O13–H28"], "free_energy_at_25_C_kJ_per_mol": {"ωB97M-V": 30.9, "PBE0-D3(BJ)": 30.6, "r²SCAN-D4": 20.7, "LC-ωPBE-D3(BJ)": 30.2, "ωB97M-V in C-PCM": 39.6}, "energy_without_thermal_terms_by_ωB97M-V_kJ_per_mol": -30.2, "centre": "Si6", "centre's_charge": 1.92, "centre's_neighbours": [{"atoms": "Si6–O5", "group": "O(Si), which leaves", "length_ang": 1.845, "bond_order": 0.44, "charge": -0.96, "hydrogen_bonds_accepted": 1}, {"atoms": "Si6–O7", "group": "OH", "length_ang": 1.664, "bond_order": 0.72, "charge": -0.92, "hydrogen_bonds_accepted": 0, "angle_from_the_leaving_atom": 91}, {"atoms": "Si6–O8", "group": "OH", "length_ang": 1.673, "bond_order": 0.69, "charge": -0.9, "hydrogen_bonds_accepted": 0, "angle_from_the_leaving_atom": 87}, {"atoms": "Si6–O9", "group": "OH", "length_ang": 1.686, "bond_order": 0.65, "charge": -0.84, "hydrogen_bonds_accepted": 1, "angle_from_the_leaving_atom": 87}, {"atoms": "Si6–F10", "group": "F", "length_ang": 1.696, "bond_order": 0.51, "charge": -0.65, "hydrogen_bonds_accepted": 0, "angle_from_the_leaving_atom": 178}], "other_changing_bonds": [{"atoms": "O5–H28", "length_ang": 1.288, "bond_order": 0.33}, {"atoms": "O9–H23", "length_ang": 1.374, "bond_order": 0.27}, {"atoms": "O13–H28", "length_ang": 1.14, "bond_order": 0.49}, {"atoms": "O14–H23", "length_ang": 1.084, "bond_order": 0.56}], "other_imaginary_modes_counted_as_real_per_cm": ["23i", "20i"]}, "intermediate 2", "saddle 3", "the products' complex"], "barrier_at_25_C_kJ_per_mol": {"ωB97M-V": 48.8, "PBE0-D3(BJ)": 48.6, "r²SCAN-D4": 39.0, "LC-ωPBE-D3(BJ)": 52.5, "ωB97M-V in C-PCM": 58.4}}, "a_third_path": {"mechanism": "associative: the centre takes a new group, and the bond breaks afterwards", "points": ["the reactants' complex", {"point": "saddle 6", "what": "Between the two ends of its descents, Si6–F10 forms and H29 moves from O15 to O9.", "unstable_mode_per_cm": "197i", "that_mode_mostly_changes": ["Si6–F10"], "free_energy_at_25_C_kJ_per_mol": {"ωB97M-V": 57.6, "PBE0-D3(BJ)": 54.2, "r²SCAN-D4": 43.9, "LC-ωPBE-D3(BJ)": 60.8, "ωB97M-V in C-PCM": 64.4}, "energy_without_thermal_terms_by_ωB97M-V_kJ_per_mol": -24.8, "centre": "Si6", "centre's_charge": 1.92, "centre's_neighbours": [{"atoms": "Si6–O5", "group": "O(Si), which leaves", "length_ang": 1.637, "bond_order": 0.68, "charge": -1.02, "hydrogen_bonds_accepted": 0}, {"atoms": "Si6–O7", "group": "OH", "length_ang": 1.641, "bond_order": 0.77, "charge": -0.91, "hydrogen_bonds_accepted": 0, "angle_from_the_leaving_atom": 116}, {"atoms": "Si6–O8", "group": "OH", "length_ang": 1.64, "bond_order": 0.74, "charge": -0.9, "hydrogen_bonds_accepted": 1, "angle_from_the_leaving_atom": 113}, {"atoms": "Si6–O9", "group": "OH", "length_ang": 1.7, "bond_order": 0.62, "charge": -0.87, "hydrogen_bonds_accepted": 1, "angle_from_the_leaving_atom": 103}, {"atoms": "Si6–F10", "group": "F", "length_ang": 2.27, "bond_order": 0.19, "charge": -0.66, "hydrogen_bonds_accepted": 1, "angle_from_the_leaving_atom": 84}], "other_changing_bonds": [{"atoms": "O9–H29", "length_ang": 1.559, "bond_order": 0.17}, {"atoms": "O15–H29", "length_ang": 1.026, "bond_order": 0.65}], "other_imaginary_modes_counted_as_real_per_cm": ["58i"]}, "intermediate 3", "saddle 5", "intermediate 2", "saddle 3", "the products' complex"], "barrier_at_25_C_kJ_per_mol": {"ωB97M-V": 57.6, "PBE0-D3(BJ)": 54.2, "r²SCAN-D4": 44.6, "LC-ωPBE-D3(BJ)": 60.8, "ωB97M-V in C-PCM": 64.4}}, "net_reaction": {"about": "That bond's reaction with the neutral reagent, between separate molecules in the continuum with no explicit water, each at 1 mol/L but for water, which is pure. Against eight measured equilibria, ωB97M-V's net reactions are 28 kJ/mol (109%) too favourable for the four in which HF replaces a borate's OH, and 6 (47%) off on average for the rest. Against the NBS tables (Wagman et al., J. Phys. Chem. Ref. Data 11, Suppl. 2, 1982), ωB97M-V in SMD hydrates a lone HF 14 kJ/mol (43%) too weakly, and a water 4 kJ/mol (16%) too strongly, which by itself makes the side with HF too high.", "smiles": "F + O[Si](O)(O)O[Si](O)(O)O >> O[Si](O)(O)F + O[Si](O)(O)O", "free_energy_at_25_C_kJ_per_mol": {"ωB97M-V": -34.1, "PBE0-D3(BJ)": -32.7, "r²SCAN-D4": -37.0, "LC-ωPBE-D3(BJ)": -31.2, "CCSD(T)": -33.4, "ωB97M-V in C-PCM": -30.8}, "energy_without_thermal_terms_by_ωB97M-V_kJ_per_mol": -21.6}, "other_saddles_or_held_points": {"about": "These are the structures' own B3LYP-D4 energies, with no thermal terms, above the reactants' complex. None is on the paths above.", "list": [{"between": ["the products' complex", "intermediate 1"], "is_a_saddle": true, "energy_kJ_per_mol": 40.6, "changing_bonds_ang": ["O–Si 1.91", "O–H 1.23", "O–H 1.19"]}]}, "starts_in_the_search": 9141, "series": ["Si–OSi(OH)₃, with OH or F on the centre, in which what changes is the number of F groups on the centre", "Si(OH)–OSi(OH)₃, with OH or OSi(OH)₃ on the centre, in which what changes is the number of OSi(OH)₃ groups on the centre", "Si(OH)₃ bound to another Si through O, in which what changes is the group that leaves", "Si(OH)₃ bound to a glass's dopant through O, in which what changes is the group that leaves", "Si–OSi(OH)₃, with OH or CH₃ on the centre, in which what changes is the number of CH₃ groups on the centre", "M(OH)₃–OM(OH)₃, in which what changes is the element M", "M(OH)₃–OSi(OH)₃, in which what changes is the element M", "Si(OH)₃–OSi(OH)₃ with each etchant"], "structures_ang": {"the separate cluster": ["O -1.557 0.473 2.389", "Si -0.546 -0.387 1.442", "O -1.241 -1.705 0.764", "O 0.661 -0.760 2.476", "O -0.027 0.503 0.187", "Si 0.542 0.548 -1.333", "O -0.601 0.223 -2.450", "O 1.672 -0.627 -1.416", "O 1.112 2.045 -1.658", "H -2.380 0.815 2.008", "H -1.608 -2.391 1.341", "H 1.400 -1.299 2.157", "H -1.300 0.872 -2.620", "H 2.145 -0.771 -2.250", "H 1.728 2.463 -1.038"], "the reactants' complex": ["O -1.360 -2.345 1.374", "Si -1.667 -1.000 2.275", "O -2.938 -1.201 3.274", "O -0.442 -0.618 3.272", "O -1.951 0.151 1.168", "Si -1.501 1.238 0.042", "O -2.656 2.349 -0.244", "O -1.311 0.473 -1.386", "O -0.151 2.012 0.547", "F 1.477 2.096 -3.827", "C 2.408 -2.036 1.309", "C 2.145 -0.627 0.876", "O 1.533 0.186 1.586", "O 2.577 -0.329 -0.322", "O -0.871 1.567 -3.787", "O 2.103 2.071 -1.152", "O -0.416 -2.003 -1.221", "H -1.124 -3.168 1.829", "H -3.780 -1.518 2.915", "H 0.397 -0.352 2.824", "H -2.799 3.059 0.400", "H -0.955 -0.467 -1.375", "H 2.361 0.631 -0.617", "H 0.471 1.888 -3.823", "H 1.666 -2.683 0.811", "H 3.407 -2.362 0.989", "H 2.290 -2.133 2.395", "H 0.531 1.445 0.990", "H -1.419 2.364 -3.869", "H -1.079 1.182 -2.891", "H 1.253 2.305 -0.727", "H 1.923 2.082 -2.117", "H -0.677 -2.240 -0.303", "H 0.554 -2.017 -1.220"], "saddle 1": ["O -0.711 -2.773 -0.426", "Si -1.135 -1.196 -0.414", "O -2.679 -1.124 -0.987", "O -1.000 -0.661 1.116", "O -0.295 -0.277 -1.449", "Si 0.975 0.716 -1.719", "O 1.816 0.572 -3.121", "O 1.707 1.223 -0.333", "O 0.105 2.115 -2.117", "F 2.232 -1.140 -1.362", "C 1.869 -2.360 3.037", "C 2.140 -1.661 1.738", "O 1.940 -2.400 0.667", "O 2.509 -0.485 1.665", "O -3.785 1.403 -0.984", "O -1.760 2.884 -0.555", "O -0.322 1.974 1.417", "H 0.124 -2.984 0.032", "H -3.332 -1.744 -0.627", "H -0.822 0.290 1.307", "H 2.113 -1.850 -0.224", "H 2.135 0.542 0.238", "H 0.605 2.851 -2.500", "H 2.427 -0.182 -3.094", "H 0.793 -2.594 3.091", "H 2.152 -1.726 3.886", "H 2.415 -3.314 3.071", "H -3.459 0.474 -1.053", "H -4.181 1.605 -1.847", "H -2.591 2.287 -0.719", "H -1.337 2.619 0.323", "H -1.049 2.621 -1.251", "H 0.534 1.885 0.933", "H -0.129 2.410 2.261"], "intermediate 1": ["O 0.631 1.456 -1.848", "Si -0.138 -0.005 -1.992", "O -1.753 0.255 -2.045", "O 0.231 -0.750 -3.409", "O 0.382 -0.873 -0.752", "Si 0.873 -2.484 -0.400", "O 1.740 -1.895 0.940", "O -0.731 -2.965 -0.187", "O 1.602 -2.643 -1.911", "F 1.404 -4.089 0.024", "C -0.975 3.214 1.560", "C -1.628 1.981 1.015", "O -1.301 0.869 1.660", "O -2.388 1.975 0.050", "O -2.495 -1.262 0.905", "O 1.367 0.384 1.937", "O 2.337 1.950 0.203", "H 0.337 2.201 -2.392", "H -2.122 0.809 -1.323", "H 0.815 -1.522 -3.245", "H 2.171 -2.567 1.487", "H -0.838 -3.886 0.090", "H 1.989 -3.514 -2.080", "H -1.857 -1.891 0.471", "H -1.163 3.292 2.641", "H -1.342 4.106 1.039", "H 0.114 3.124 1.421", "H -1.790 0.032 1.298", "H 0.388 0.545 1.928", "H -3.163 -1.068 0.230", "H 1.777 1.058 1.256", "H 2.275 2.883 0.461", "H 1.730 1.846 -0.574", "H 1.522 -0.569 1.543"], "saddle 2": ["O -1.309 0.488 -2.151", "Si 0.303 0.315 -2.265", "O 0.730 -0.270 -3.725", "O 0.968 1.808 -2.090", "O 0.869 -0.653 -1.050", "Si 0.634 -2.515 -0.757", "O 2.240 -2.517 -0.311", "O -0.513 -2.198 0.406", "O 0.180 -2.602 -2.363", "F 0.473 -4.193 -0.526", "C -2.668 2.368 1.185", "C -1.859 1.124 1.379", "O -1.325 0.992 2.573", "O -1.729 0.267 0.500", "O 0.367 -1.040 2.739", "O 1.812 0.406 0.920", "O 0.771 2.834 0.539", "H -1.664 0.494 -1.229", "H 0.636 -1.243 -3.749", "H 1.911 1.921 -2.290", "H 2.554 -3.385 -0.022", "H -0.908 -1.298 0.420", "H -0.078 -3.487 -2.659", "H 0.107 -1.739 2.097", "H -3.697 2.156 1.521", "H -2.698 2.633 0.120", "H -2.274 3.196 1.787", "H -0.756 0.164 2.650", "H 1.461 1.342 0.926", "H 0.590 -1.479 3.574", "H 0.786 2.698 -0.432", "H 1.339 -0.136 -0.109", "H 1.340 3.602 0.698", "H 1.409 -0.056 1.695"], "intermediate 2": ["O -2.373 0.547 1.376", "Si -2.270 -0.406 0.075", "O -2.999 0.310 -1.195", "O -2.889 -1.869 0.377", "O -0.625 -0.586 -0.283", "Si 0.284 -1.274 -1.789", "O 0.793 -2.508 -0.794", "O -1.202 -1.339 -2.517", "O 1.148 0.172 -1.750", "F 1.123 -1.840 -3.140", "C 2.575 1.432 2.738", "C 1.890 0.851 1.542", "O 0.918 0.093 1.629", "O 2.395 1.231 0.388", "O -1.007 -3.667 0.952", "O -1.117 2.875 1.116", "O -0.301 2.601 -1.469", "H -1.931 1.445 1.328", "H -2.725 -0.083 -2.045", "H -2.248 -2.584 0.654", "H -0.677 -3.597 1.861", "H -1.211 -1.687 -3.421", "H 1.910 0.827 -0.390", "H 0.288 3.298 -1.794", "H 2.304 2.499 2.803", "H 2.253 0.919 3.651", "H 3.667 1.374 2.618", "H 0.015 -0.321 0.475", "H -0.289 -3.300 0.385", "H 1.387 -3.148 -1.216", "H -0.338 2.895 1.693", "H -0.755 2.821 0.194", "H 0.199 1.767 -1.597", "H 1.809 0.254 -2.456"], "saddle 3": ["O -1.834 0.895 0.544", "Si -1.870 -0.738 0.431", "O -3.153 -1.323 -0.381", "O -1.909 -1.356 1.929", "O -0.523 -1.223 -0.421", "Si -0.101 -1.635 -2.595", "O 0.596 -2.979 -1.986", "O -1.741 -1.536 -2.686", "O 0.701 -0.183 -2.437", "F 0.248 -1.921 -4.173", "C 3.044 1.300 1.646", "C 2.246 0.522 0.651", "O 1.614 -0.498 0.944", "O 2.238 1.027 -0.564", "O -0.671 2.111 2.753", "O -0.894 2.064 -1.661", "O 0.156 -0.446 3.397", "H -1.529 1.389 -0.269", "H -2.940 -1.491 -1.325", "H -1.188 -1.064 2.556", "H -1.366 2.494 3.310", "H -2.129 -1.660 -3.566", "H 1.662 0.504 -1.189", "H -0.081 0.509 3.322", "H 3.336 0.658 2.486", "H 3.922 1.762 1.176", "H 2.397 2.107 2.030", "H 0.338 -1.002 0.040", "H -1.143 1.749 1.967", "H 0.484 -3.136 -1.037", "H -1.582 2.233 -2.323", "H -0.349 1.342 -2.038", "H 0.843 -0.563 2.710", "H 1.178 0.088 -3.240"], "the products' complex": ["O -1.115 1.283 -2.095", "Si 0.371 0.944 -2.665", "O 0.430 -0.343 -3.671", "O 0.783 2.267 -3.534", "O 1.405 0.612 -1.433", "Si 0.271 -2.686 -0.589", "O 1.627 -1.816 -0.419", "O -0.944 -2.283 0.401", "O -0.153 -2.631 -2.168", "F 0.651 -4.189 -0.183", "C -2.365 2.462 1.018", "C -1.862 1.076 1.283", "O -1.649 0.789 2.538", "O -1.640 0.273 0.362", "O -0.415 -1.406 3.062", "O 1.379 1.772 0.932", "O 2.048 -0.639 2.115", "H -1.375 0.909 -1.216", "H 0.255 -1.221 -3.268", "H 1.571 2.228 -4.097", "H 1.636 -0.910 -0.843", "H -1.241 -1.329 0.418", "H -1.036 -2.933 -2.437", "H 0.520 -1.159 2.855", "H -3.024 2.465 0.140", "H -1.490 3.093 0.791", "H -2.876 2.876 1.896", "H -1.192 -0.122 2.691", "H 1.682 0.997 1.462", "H -0.651 -2.015 2.335", "H 2.054 2.455 1.063", "H 1.384 1.147 -0.582", "H 2.068 -1.160 1.283", "H 2.894 -0.808 2.557"], "saddle 4": ["O -2.003 -2.629 0.337", "Si -1.523 -1.221 -0.341", "O -2.584 -0.906 -1.568", "O -1.543 -0.075 0.813", "O -0.105 -1.326 -1.095", "Si 1.464 -0.822 -1.270", "O 2.527 -1.620 -2.273", "O 1.919 0.507 -0.361", "O 0.978 0.214 -2.634", "F 1.964 -1.905 0.055", "C 0.587 -0.380 4.321", "C 1.232 -0.590 2.985", "O 0.966 -1.772 2.446", "O 1.931 0.247 2.420", "O -1.285 0.840 -3.213", "O -1.493 3.114 -1.972", "O -0.151 2.180 0.204", "H -1.575 -2.912 1.159", "H -3.518 -0.750 -1.362", "H -1.082 0.787 0.646", "H 1.380 -1.846 1.540", "H 2.126 0.316 0.580", "H 1.666 0.694 -3.117", "H 3.055 -2.297 -1.824", "H -0.503 -0.309 4.174", "H 0.956 0.541 4.787", "H 0.776 -1.246 4.973", "H -1.873 0.200 -2.734", "H -0.201 0.545 -2.956", "H -1.023 2.868 -1.136", "H -1.437 1.742 -2.770", "H -2.396 3.345 -1.704", "H 0.679 1.701 -0.049", "H 0.090 2.764 0.939"], "intermediate 3": ["O -1.954 1.153 -0.330", "Si -1.890 0.089 0.909", "O -3.212 0.432 1.804", "O -1.916 -1.413 0.242", "O -0.565 0.251 1.819", "Si 1.075 0.075 1.926", "O 1.911 -0.591 0.655", "O 1.788 0.750 3.258", "O 1.329 1.729 0.999", "F 0.961 -1.429 2.741", "C 0.824 -1.294 -3.730", "C -0.106 -0.922 -2.619", "O -0.729 -1.937 -2.062", "O -0.257 0.242 -2.231", "O -0.670 3.435 0.702", "O 1.975 1.722 -1.549", "O -0.862 -3.260 1.825", "H -1.388 0.897 -1.101", "H -3.244 0.149 2.730", "H -1.562 -2.166 0.804", "H -1.240 -1.671 -1.235", "H 2.080 1.666 3.147", "H 1.617 1.691 0.033", "H 2.072 -1.542 0.740", "H 1.008 -0.431 -4.381", "H 0.429 -2.144 -4.303", "H 1.779 -1.606 -3.276", "H -1.276 2.794 0.271", "H 0.583 2.400 1.024", "H -1.150 3.757 1.481", "H 1.944 2.625 -1.901", "H 1.206 1.260 -1.952", "H -0.134 -2.733 2.217", "H -0.425 -3.981 1.345"], "saddle 5": ["O -2.683 -0.010 0.494", "Si -1.743 -1.217 1.119", "O -2.512 -2.658 1.211", "O -1.402 -0.831 2.651", "O -0.356 -1.332 0.229", "Si -0.223 -1.758 -1.561", "O 0.819 -3.008 -1.212", "O -1.883 -1.966 -1.535", "O 0.410 -0.214 -1.798", "F -0.123 -2.106 -3.218", "C 2.801 1.704 1.706", "C 1.876 0.870 0.891", "O 1.542 -0.279 1.310", "O 1.466 1.346 -0.225", "O 1.299 0.569 -4.203", "O -1.334 2.481 0.710", "O -0.634 1.660 3.236", "H -2.922 -0.131 -0.440", "H -2.676 -3.082 0.354", "H -1.086 0.085 2.892", "H 0.769 0.248 -4.950", "H -2.285 -2.218 -2.379", "H 0.955 0.648 -0.878", "H -0.806 2.075 2.355", "H 2.549 2.767 1.593", "H 2.776 1.397 2.758", "H 3.821 1.554 1.313", "H 0.686 -0.798 0.765", "H 1.281 1.535 -4.286", "H 0.974 -3.145 -0.267", "H -0.535 2.382 0.167", "H -1.850 1.663 0.539", "H 0.322 1.738 3.376", "H 0.705 0.031 -2.717"], "saddle 6": ["O -0.854 -3.526 -0.524", "Si -0.848 -1.903 -0.695", "O -1.859 -1.414 -1.920", "O -1.361 -1.361 0.741", "O 0.607 -1.377 -1.149", "Si 1.709 -0.207 -1.455", "O 3.211 -0.727 -1.866", "O 1.408 1.189 -0.647", "O 1.245 0.351 -2.992", "F 2.585 -0.844 0.540", "C 0.114 0.446 4.191", "C 0.812 0.345 2.866", "O 1.568 -0.705 2.714", "O 0.686 1.211 1.984", "O -1.268 0.833 -3.187", "O -1.017 2.446 -1.288", "O -1.891 1.275 1.034", "H -0.489 -4.072 -1.237", "H -2.798 -1.649 -1.865", "H -1.617 -0.409 0.847", "H 2.015 -0.745 1.749", "H 1.294 1.128 0.333", "H 1.640 -0.105 -3.749", "H 3.684 -1.088 -1.099", "H -0.286 -0.533 4.490", "H -0.685 1.196 4.150", "H 0.854 0.751 4.949", "H -1.632 -0.011 -2.781", "H -0.262 0.644 -3.261", "H -1.509 2.111 -0.500", "H -1.291 1.553 -2.413", "H -0.089 2.176 -1.092", "H -1.059 1.465 1.523", "H -2.616 1.562 1.610"]}, "run_times": ["search by a learned potential (OrbMol-v2) plus a model of solvation (34 atoms): 800 s on 32 vCPUs (AMD EPYC).", "convergence of saddles, with the descents to their ends, by B3LYP-D4 in C-PCM water, in PySCF, 7 runs (34 atoms): 523 to 1,572 s each on 16 vCPUs (AMD EPYC, Intel Xeon).", "relaxation of the lowest candidates by B3LYP-D4 in C-PCM water, in PySCF, 5 runs (34 atoms): 688 to 901 s each on 16 vCPUs (AMD EPYC).", "vibrations by B3LYP-D4 in C-PCM water, in PySCF, 11 runs (34 atoms): 1,072 to 1,962 s each on 32 vCPUs (AMD EPYC, Intel Xeon).", "def2-TZVPD single points in PySCF, in four functionals in SMD water, and in ωB97M-V also in C-PCM and a vacuum, 13 runs (34 atoms): 1,086 to 2,140 s each on 8 vCPUs (AMD EPYC, Intel Xeon).", "search by a learned potential (OrbMol-v2) plus a model of solvation, 2 runs (15 to 19 atoms): 152 to 799 s each on 16 vCPUs (AMD EPYC).", "relaxation of the lowest candidates by B3LYP-D4 in C-PCM water, in PySCF (15 atoms): 308 s on 8 vCPUs (Intel Xeon).", "vibrations by B3LYP-D4 in C-PCM water, in PySCF, 2 runs (15 to 19 atoms): 172 to 214 s each on 16 vCPUs (AMD EPYC).", "relaxation of the lowest candidates by B3LYP-D4 in C-PCM water, in PySCF, 4 runs (2 to 19 atoms): 12 to 205 s each on 4 vCPUs (AMD EPYC, Intel Xeon).", "search by a learned potential (OrbMol-v2) plus a model of solvation, 3 runs (2 to 9 atoms): 11 to 208 s each on 4 vCPUs (AMD EPYC).", "vibrations by B3LYP-D4 in C-PCM water, in PySCF, 3 runs (2 to 9 atoms): 7 to 67 s each on 4 vCPUs (AMD EPYC).", "def2-TZVPD single points in PySCF, in four functionals in SMD water, and in ωB97M-V also in C-PCM and a vacuum, 5 runs (2 to 19 atoms): 11 to 358 s each on 4 vCPUs (AMD EPYC, Intel Xeon)."]}